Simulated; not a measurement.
{"formula": "Ca0.246Mg0.754O", "space_group": "Fm-3m", "property": "random alloy", "of": {"alloy": "Ca1-xMgxO", "x": 0.754}, "method": {"name": "r²SCAN on a special quasirandom cell of 130 atoms, at 0 K and without the entropy of mixing; the gap is HSE06's without spin–orbit coupling, self-consistent on one k-point, plus what a dense mesh adds in the end members, and with degenerate band edges averaged", "program": "The DFT code, and icet 4.0 for the arrangement", "known_error": "In our tests on four oxides of alkali or alkaline-earth metals to which it gave over 4 eV, HSE06 was 1.0 to 1.7 eV narrower than the measured band gap; in 15 alloys, mostly of tetrahedral semiconductors, its bowing was 0.2 eV off on average."}, "notes": ["The distances are means over each shared site's 6 nearest atoms.", "The formation energy is relative to fcc Ca, hcp Mg and O₂ molecules.", "Our list of phases has no other structure of this formula, so none was compared.", "In hindsight, the tests on four oxides probably overstate HSE06's error by about a fifth, since for Li₂O and CaO they set its indirect gap against a measured one that is probably direct. With its direct gaps for those two, HSE06 is about 0.8 to 1.35 eV too narrow."], "structure": {"cell": {"a": 4.374}, "sites": [[{"Ca": 0.246, "Mg": 0.754}, "4a", 0, 0, 0], ["O", "4b", 0.5, 0.5, 0.5]], "relaxed_in": "r²SCAN", "starting_structure": "one between the relaxed CaO and MgO, both begun in the structure of CaO, which is a measured one from the Crystallography Open Database"}, "values": {"band_gap_eV": 6.0, "band_gap_with_spin_orbit_eV": 5.99, "gap_type": "direct", "valence_top_at": "Γ", "conduction_bottom_at": "Γ", "bowing_at_this_x_eV": 2.62, "end_members_gaps_in_this_structure_eV": {"CaO": 5.31, "MgO": 6.54}, "mixing_energy_meV_per_atom": 88.8, "interaction_parameter_eV_per_shared_site": 0.957, "formation_energy_eV_per_atom": -2.945, "density_g_per_cm3": 3.51, "volume_Å3_per_atom": 10.46, "volume_above_vegards_law_percent": 1.7, "mean_nearest_neighbour_distances_Å": {"Ca–O": 2.28, "Mg–O": 2.16}}, "ground_state": {"method": "r²SCAN", "program": "dft", "energy_above_hull_meV_per_atom": 89}, "notes_on_the_results": {"notes": ["The bowing is of the gap at Γ, which is 6.31 eV in CaO and 6.54 in MgO.", "The structure is the supercell's average, in CaO's symmetry, and the atoms lie up to 0.20 Å from its sites. A learned potential took the relaxation's first steps, and DFT finished it."]}, "run_times": {"this_property": ["r²SCAN single point, 6 runs (2 atoms): from 3 s (7×7×7 k-mesh, spin-polarised) to 5 s (520 k-points) on 4 vCPUs, summing to 24 s.", "r²SCAN relaxation, 2 runs (2 atoms): 4 s (8×8×8 k-mesh, 5 steps) and 5 s (7×7×7 k-mesh, 4 steps) on 4 vCPUs.", "r²SCAN relaxation (130 atoms, 2×2×2 k-mesh, 4 steps): 65 s on 16 vCPUs (AMD EPYC).", "r²SCAN single point with band energies, 6 runs (2 atoms): from 2 s (7×7×7 k-mesh, bands at 73 k-points) to 4 s (65 k-points, bands at 2 k-points) on 4 vCPUs, summing to 20 s.", "r²SCAN single point with band energies (130 atoms, 1 k-point, bands at 1 k-point): 15 s on 16 vCPUs (AMD EPYC).", "The learned potential PET-MAD, first guess at the structure, which DFT may not use (2 atoms): 13 s on 4 vCPUs (AMD EPYC).", "The learned potential PET-MAD, relaxations of the shaken end members, with the choice of their supercell (130 atoms): 45 s on 4 vCPUs (AMD EPYC).", "HSE06 single point with band energies, 4 runs (2 atoms, bands at 2 k-points): from 4 s (7×7×7 k-mesh) to 6 s (65 k-points) on 16 vCPUs (AMD EPYC), summing to 20 s.", "icet and the learned potential PET-MAD, search for a special quasirandom structure, and its relaxation to start DFT from (130 atoms): 91 s on 4 vCPUs (AMD EPYC).", "r²SCAN+SOC single point with band energies, 2 runs (2 atoms, 65 k-points, bands at 2 k-points): 4 s each on 4 vCPUs (AMD EPYC).", "HSE06 single point with unfolded bands (130 atoms, 1 k-point, bands at 1 k-point): 10 min on 16 vCPUs (AMD EPYC).", "Together these used 3.4 vCPU-hours.", "Its runs, timed or not, include those on its pure end members."]}}